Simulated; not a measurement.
{"formula": "Hf6FePt2", "space_group": "Amm2", "property": "orbital make-up of the electronic states", "method": {"name": "r²SCAN, with Löwdin's projections of the states", "program": "our DFT code", "known_error": "In our tests on 61 crystals, our DFT code and VASP agreed within 0.05 eV on a centre and 1 point on a share nine times in ten, but another choice of orbitals often changes a share by 10 to 60% of itself, and typically moves a centre by 0.1 eV, or by 0.3 for an early metal's d and 0.7 for a metal's p."}, "notes": ["Our DFT code projects the states on free atoms' orbitals, made orthogonal by Löwdin's method, and our own script averages over energy, so counts and shares are approximate.", "A shell's centre is the mean energy of the middle 80% of its filled states, over all its element's atoms, and its marks are the means around their 10% and 90% points. Its count includes its share of the bonds, so a formally empty shell has one too.", "Energies are from the Fermi level, and states are counted down to −12 eV, or −17 for Hf 5d. A shell may have gaps between its marks, so its centre is a mean and needn't be a level. Weight in a distant band can pull a mark far out, and the centre too.", "Densities of states are of both spins, and are converged to about 5%, except beside narrow peaks and in dips. Those at the Fermi level are averaged over about 0.1 eV, so beside a steep edge they take in its tail.", "The rest of the states lies in shells that aren't named, such as most elements' outer s, or in no orbital, as between the atoms. Most metals' empty p shells aren't projected on, so their neighbours' counts and shares take in part of that weight.", "These states are calculated without spin–orbit coupling, which would split Hf 5d and Pt 5d.", "The remaining notes are on the crystal's structure and ground state.", "r²SCAN puts the magnetic metals Cr, Fe and Co too low in energy beside many of their compounds, so one that has been made can seem unstable, most of all where that element is among its competing phases."], "structure": {"cell": {"a": 3.358, "b": 13.708, "c": 7.444}, "sites": [["Hf", "2a", 0, 0, 0], ["Hf", "2b", 0.5, 0, 0.3615], ["Hf", "4d", 0, 0.1931, 0.3586], ["Hf", "4e", 0.5, 0.1284, 0.6994], ["Fe", "2a", 0, 0, 0.6268], ["Pt", "4e", 0.5, 0.1619, 0.0645]], "relaxed_in": "r²SCAN", "starting_structure": "a calculated one from the Alexandria database"}, "values": {"filled_shells": {"Hf 5d": {"electrons_per_atom": 3.0, "centre_eV": -2.12, "lower_mark_eV": -4.8, "upper_mark_eV": -0.3}, "Fe 3d": {"electrons_per_atom": 7.0, "centre_eV": -1.96, "lower_mark_eV": -3.0, "upper_mark_eV": -0.8}, "Pt 5d": {"electrons_per_atom": 8.8, "centre_eV": -4.06, "lower_mark_eV": -5.0, "upper_mark_eV": -2.4}}, "states_at_the_fermi_level_per_eV_per_atom": 0.86, "mean_states_per_eV_per_atom_in_ranges_from_the_fermi_level": {"−1.5 to 0 eV": 0.87, "−0.3 to 0 eV": 0.95, "0 to 0.3 eV": 0.75, "0 to 1.5 eV": 0.86}, "shares_at_the_fermi_level_percent": {"Hf 5d": 71, "Fe 3d": 6, "Pt 5d": 5, "the rest": 18}, "states_at_the_fermi_level_per_eV_per_atom_of_its_element": {"Hf 5d": 0.91, "Fe 3d": 0.49, "Pt 5d": 0.2}}, "ground_state": {"method": "r²SCAN", "program": "our DFT code", "energy_above_hull_meV_per_atom": 97, "magnetic_order": "none"}, "notes_on_the_results": {"notes": ["Within 1.5 eV of the Fermi level the density of states, per eV and atom and averaged over about 0.1 eV, is highest (1.19) at −0.45 eV. Within 1.5 eV of the Fermi level it is lowest (0.56) at −1.15 eV."]}, "run_times": {"this_property": ["Our DFT code, r²SCAN single point with density of states (9 atoms, 396 k-points, 2,000-point k-mesh for the density of states): 87 s on 16 vCPUs (AMD EPYC)."]}}